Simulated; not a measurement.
{"formula": "YNb4S8", "space_group": "P6_3/mmc", "property": "electric field gradients and quadrupole couplings", "method": {"name": "r²SCAN", "program": "dft", "known_error": "In our tests on 74 crystals, none a known magnet or with a U, 83 quadrupole couplings lay typically 10% from the measured ones, but small ones can be far off, and in four salts with nearly degenerate d orbitals Fe's Mössbauer splittings were mostly 1.6 to 3 times too large."}, "notes": ["The gradients are for atoms at rest. Vzz is the tensor's principal value of largest size. A coupling is the size of eQVzz/h, for the isotope's tabulated quadrupole moment Q (Stone, IAEA, INDC(NDS)-0833, 2021). A site's number counts its element's sites in the structure's order.", "The gradients are those of the magnetic state, whose order, uneven filling of the orbitals or slight distortion can give a site a gradient or an asymmetry that the structure's symmetry forbids. Where it makes a site's atoms differ, the largest is given. An NQR line leaves out the hyperfine field of that order, which would split it."], "caution": "Some of these results are doubtful; see the notes after them.", "structure": {"cell": {"a": 6.727, "c": 13.725}, "sites": [["Y", "2a", 0, 0, 0], ["Nb", "2b", 0, 0, 0.25], ["Nb", "6h", 0.494, 0.988, 0.25], ["S", "4f", "1/3", "2/3", 0.1344], ["S", "12k", 0.1685, 0.337, 0.6369]], "relaxed_in": "r²SCAN", "starting_structure": "a guess, made by putting other elements into another crystal's structure, and relaxing or resizing it with learned potentials"}, "values": {"sites": {"Y": {"Vzz_1e21_V_per_m2": -9.22, "asymmetry": 0.0}, "Nb1": {"Vzz_1e21_V_per_m2": -5.07, "asymmetry": 0.0, "Vzz_axis": "along c", "isotope": "93Nb", "quadrupole_coupling_size_MHz": 39.2, "highest_NQR_line_MHz": 6.54}, "Nb2": {"Vzz_1e21_V_per_m2": -4.01, "asymmetry": 0.22, "Vzz_axis": "along c", "isotope": "93Nb", "quadrupole_coupling_size_MHz": 31.1, "highest_NQR_line_MHz": 5.16}, "S1": {"Vzz_1e21_V_per_m2": -2.79, "asymmetry": 0.0, "isotope": "33S", "quadrupole_coupling_size_MHz": 4.68, "highest_NQR_line_MHz": 2.34}, "S2": {"Vzz_1e21_V_per_m2": -1.9, "asymmetry": 0.41, "isotope": "33S", "quadrupole_coupling_size_MHz": 3.19, "highest_NQR_line_MHz": 1.64}}}, "ground_state": {"method": "r²SCAN", "program": "dft", "energy_above_hull_meV_per_atom": 0, "magnetic_order": "ferromagnetic", "kind_of_order_is_decided_in_this_method": false}, "notes_on_the_results": {"notes": ["By Löwdin's projections, Nb1's d orbitals hold 4.16 electrons, and dxy + dx²−y² − (dxz + dyz)/2 − dz² is −0.05, with z along the axis of Vzz; Nb2's d orbitals hold 4.14 electrons, and dxy + dx²−y² − (dxz + dyz)/2 − dz² is +0.04, with z along the axis of Vzz. These counts move charge from anions to cations, so they compare only between sites with like neighbours, and to about 0.03 electron. A positive imbalance makes Vzz more positive, but uneven p orbitals, which aren't counted, often outweigh it.", "At Y, S1 and S2, a coarser mesh of k-points may change the gradient by up to a quarter, or by 0.04 × 10²¹ V/m² where it is small.", "The remaining notes are on the crystal's structure and ground state.", "The magnetic order is undecided, since the lowest states are too close to rank with confidence. DFT often gives a metal weak moments that the real one lacks, so this one's may not be real.", "The ground state's Fermi level lies about 0.8 eV below a gap of about 0.5 eV, with 2 holes between them for every 26 atoms."]}, "run_times": {"this_property": ["r²SCAN single point with electric field gradients, 2 runs (26 atoms, spin-polarised): 35 s (108 k-points) and 61 s (256 k-points) on 16 vCPUs (AMD EPYC).", "r²SCAN single point (26 atoms, 256 k-points, spin-polarised): 67 s on 16 vCPUs (AMD EPYC).", "Together these used 43 vCPU-minutes."]}}